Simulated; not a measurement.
{"formula": "HfIr2Au", "space_group": "P4/mmm", "property": "electric field gradients and quadrupole couplings", "method": {"name": "r²SCAN", "program": "dft", "known_error": "These runs use's own PAW data, which differ from the ground state's."}, "notes": ["The gradients are for atoms at rest. Vzz is the tensor's principal value of largest size. A coupling is the size of eQVzz/h, for the isotope's tabulated quadrupole moment Q (Stone, IAEA, INDC(NDS)-0833, 2021).", "Spin–orbit coupling is left out, which can move the gradients at and beside Hf, Ir and Au. In our tests it moved some heavy elements' by next to nothing, and Bi's in Bi₂Se₃ by over half."], "caution": "Some of these results are doubtful; see the notes after them.", "values": {"sites": {"Hf": {"Vzz_1e21_V_per_m2": -7.72, "asymmetry": 0.0, "isotope": "177Hf", "quadrupole_coupling_size_MHz": 629, "highest_NQR_line_MHz": 135}, "Ir": {"Vzz_1e21_V_per_m2": 8.56, "asymmetry": 0.14, "isotope": "191Ir", "quadrupole_coupling_size_MHz": 169, "highest_NQR_line_MHz": 84.7}, "Au": {"Vzz_1e21_V_per_m2": -3.59, "asymmetry": 0.0, "Vzz_axis": "along c", "isotope": "197Au", "quadrupole_coupling_size_MHz": 47.5, "highest_NQR_line_MHz": 23.7}}}, "structure": {"cell": {"a": 4.075, "c": 3.85}, "sites": [["Hf", "1a", 0, 0, 0], ["Ir", "2e", 0, 0.5, 0.5], ["Au", "1c", 0.5, 0.5, 0]], "relaxed_in": "r²SCAN", "starting_structure": "a calculated one from the Alexandria database"}, "ground_state": {"method": "r²SCAN", "program": "dft", "energy_above_hull_meV_per_atom": 93, "magnetic_order": "none"}, "notes_on_the_results": {"notes": ["By Löwdin's projections in the DFT code, Au's d orbitals hold 9.46 electrons, and dxy + dx²−y² − (dxz + dyz)/2 − dz² is −0.01, with z along the axis of Vzz. These counts move charge from anions to cations, so they compare only between sites with like neighbours, and to about 0.03 electron. A positive imbalance makes Vzz more positive, but uneven p orbitals, which aren't counted, often outweigh it.", "The gradient at Au is less sure than the known error says. Those of linear gold(I) were 11 to 38% too small, and those of square-planar gold(III) up to 1.9 mm/s off, most of all where the measured one is near zero.", "The gradient at Ir is less sure than the known error says.", "At Hf and Ir, a coarser mesh of k-points may change the gradient by up to a quarter, or by 0.04 × 10²¹ V/m² where it is small."]}, "run_times": {"this_property": ["r²SCAN single point with electric field gradients (4 atoms, 15,870 k-points): 3.4 min on 4 vCPUs (Intel Xeon).", "r²SCAN single point with electric field gradients on a coarser k-mesh as a check (4 atoms, 5,880 k-points): 39 s on 4 vCPUs (Intel Xeon).", "r²SCAN single point (4 atoms, 3,072 k-points): 51 s on 4 vCPUs (Intel Xeon).", "Together these used 20 vCPU-minutes."]}}